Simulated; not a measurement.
{"formula": "Sr2Au3Ga4Sb", "space_group": "P-4m2", "property": "Bader charges", "method": {"name": "r²SCAN, with Bader's analysis of the density", "program": "our DFT code", "known_error": "In our tests on over 100 crystals, our DFT code's and VASP's mean charges of an element differed by 0.01 e in the median, and by about 0.3 e at most, in perchlorates, where our DFT code's match a calculation with all the electrons."}, "notes": ["Sites are numbered by element in the order of the structure's list, and are given only where an element's atoms differ by 0.05 e or more.", "A Bader charge is not an oxidation state: in a salt it's usually smaller, and in an alloy it also counts how the atoms share the space.", "Our own script averages the atoms' charges, and gives any maximum of the density on a bond between two like atoms of a non-metal or metalloid to those atoms.", "Electrons between the atoms, as in an electride, count as an atom's unless the density has a maximum there.", "The values leave out spin–orbit coupling."], "structure": {"cell": {"a": 4.51, "c": 10.972}, "sites": [["Sr", "2g", 0, 0.5, 0.2583], ["Au", "1a", 0, 0, 0], ["Au", "2g", 0, 0.5, 0.6224], ["Ga", "1c", 0.5, 0.5, 0.5], ["Ga", "1d", 0, 0, 0.5], ["Ga", "2g", 0, 0.5, 0.8528], ["Sb", "1b", 0.5, 0.5, 0]], "relaxed_in": "r²SCAN", "starting_structure": "a calculated one from the Alexandria database"}, "values": {"mean_charges_e": {"Sr": 1.43, "Au": -1.16, "Ga": 0.24, "Sb": -0.33}, "charges_of_unlike_sites_e": {"Au1": -0.94, "Au2": -1.27, "Ga1": 0.33, "Ga2": 0.34, "Ga3": 0.14}, "mean_basin_volumes_Å3": {"Sr": 19.4, "Au": 28.1, "Ga": 18.0, "Sb": 28.0}}, "ground_state": {"method": "r²SCAN", "program": "our DFT code", "energy_above_hull_meV_per_atom": 68, "magnetic_order": "none"}, "run_times": {"this_property": ["Our DFT code, r²SCAN single point with Bader charges (10 atoms, 384 k-points): 58 s on 4 vCPUs (Intel Xeon)."]}}